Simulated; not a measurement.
{"formula": "Y2(CN2)3", "space_group": "C2/m", "property": "electric field gradients and quadrupole couplings", "method": {"name": "r²SCAN", "program": "dft", "known_error": "In our tests on 74 crystals, 83 quadrupole couplings of various elements lay typically 10% from the measured ones, and within 25% four times in five, though small ones can be far off."}, "notes": ["The gradients are for atoms at rest. Vzz is the tensor's principal value of largest size. A coupling is the size of eQVzz/h, for the isotope's tabulated quadrupole moment Q (Stone, IAEA, INDC(NDS)-0833, 2021). A site's number counts its element's sites in the structure's order.", "The remaining notes are on the crystal's structure and ground state.", "The gap in r²SCAN is typically 20 to 30% too narrow, by our tests."], "caution": "Some of these results are doubtful; see the notes after them.", "structure": {"cell": {"a": 14.299, "b": 3.779, "c": 5.219, "beta": 95.94}, "sites": [["Y", "4i", 0.1342, 0, 0.5704], ["C", "2a", 0, 0, 0], ["C", "4i", 0.3284, 0, 0.9057], ["N", "4i", 0.0119, 0, 0.2354], ["N", "4i", 0.31, 0, 0.6682], ["N", "4i", 0.3434, 0, 0.1376]], "relaxed_in": "r²SCAN", "starting_structure": "a calculated one from the Materials Cloud three-dimensional crystals database, as copied in the data set Massive Atomic Diversity"}, "values": {"sites": {"Y": {"Vzz_1e21_V_per_m2": -1.98, "asymmetry": 0.05}, "C1": {"Vzz_1e21_V_per_m2": -4.17, "asymmetry": 0.33}, "C2": {"Vzz_1e21_V_per_m2": -4.21, "asymmetry": 0.24}, "N1": {"Vzz_1e21_V_per_m2": 1.47, "asymmetry": 0.98, "isotope": "14N", "quadrupole_coupling_size_MHz": 0.728, "highest_NQR_line_MHz": 0.724}, "N2": {"Vzz_1e21_V_per_m2": 2.3, "asymmetry": 0.62, "Vzz_axis": "towards a neighbouring C", "isotope": "14N", "quadrupole_coupling_size_MHz": 1.14, "highest_NQR_line_MHz": 1.03}, "N3": {"Vzz_1e21_V_per_m2": -0.77, "asymmetry": 0.76, "Vzz_axis": "along a", "isotope": "14N", "quadrupole_coupling_size_MHz": 0.381, "highest_NQR_line_MHz": 0.358}}}, "ground_state": {"method": "r²SCAN", "program": "dft", "energy_above_hull_meV_per_atom": 0, "magnetic_order": "none"}, "notes_on_the_results": {"notes": ["By Löwdin's projections, N1's p orbital along the axis of Vzz holds 1.34 electrons, and the two across it 1.40 each on average; N2's p orbital along the axis of Vzz holds 1.31 electrons, and the two across it 1.43 each on average; N3's p orbital along the axis of Vzz holds 1.38 electrons, and the two across it 1.37 each on average. These counts move charge from anions to cations, so they compare only between sites with like neighbours, and to about 0.03 electron. So small an imbalance says little about the gradient.", "Where the asymmetry is near 1, Vzz's sign and axis say little."]}, "run_times": {"this_property": ["r²SCAN single point with electric field gradients (11 atoms, 288 k-points): 18 s on 4 vCPUs (AMD EPYC).", "r²SCAN single point (11 atoms, 288 k-points): 10 s on 4 vCPUs (AMD EPYC).", "Together these used 1.9 vCPU-minutes."]}}